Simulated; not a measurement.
{"formula": "MoOSeCl7", "space_group": "P-1", "property": "magnetic ordering temperature, exchange couplings and magnons", "method": {"name": "r²SCAN+U+rVV10 (U = 2.7 eV on Mo) fit to collinear orders' energies, with a classical Monte Carlo", "program": "The DFT code and UppASD 6.0.2", "known_error": "On oxides and fluorides with a U it was mostly too low, and came within a quarter of the measured ordering temperature for 7 of 9 in our first test but only 1 of 11 in a second, where it gave 0.1 to 2 times the measured one, and it was far too high for a ferromagnetic iodide."}, "notes": ["These values belong to the calculated collinear order, which may well not be the real one, and another order would have others.", "The couplings are from the energies of collinear orders, with the relaxed crystal held. 16 runs were made, in cells of up to 40 atoms. The k-meshes have 12 to 27 points.", "The model leaves out anisotropy, which can hold a collinear order against a small gain.", "The Curie–Weiss temperature is much rougher than an ordering temperature, and can have the wrong sign where couplings compete.", "A coupling's neighbours are the number of such pairs that an atom of its first site has, on average.", "With the same couplings, quantum spins S would have mean-field and Curie–Weiss temperatures (S + 1)/S times as large as these classical ones.", "With a U the couplings and magnons may still be too strong. Classical spins order too low, which can hide that in the temperature.", "The remaining notes are on the crystal's structure and ground state.", "r²SCAN+U+rVV10 can choose the wrong magnetic order, or give one to a crystal that really has none.", "A U can give moments to a compound with one d electron that really has none, as it does the metal SrVO₃, and VO₂, whose ions really pair."], "caution": "Some of these results are doubtful; see the notes after them.", "values": {"neel_temperature_K": null, "mean_field_temperature_K": null, "curie_weiss_temperature_K": -1.2, "model_keeps_the_order": false, "magnon_bandwidth_meV": null, "mean_spins_with_what_they_induce_μB": {"Mo": 1.0}, "chief_couplings": [{"pair": "Mo–Mo", "distance_Å": 4.48, "neighbours": 1, "spins": "opposed", "J_meV": 0.08}, {"pair": "Mo–Mo", "distance_Å": 7.44, "neighbours": 1, "spins": "opposed", "J_meV": -0.22}, {"pair": "Mo–Mo", "distance_Å": 7.94, "neighbours": 2, "spins": "parallel", "J_meV": -0.05}, {"pair": "Mo–Mo", "distance_Å": 8.02, "neighbours": 1, "spins": "opposed", "J_meV": -0.06}]}, "structure": {"cell": {"a": 7.632, "b": 7.939, "c": 9.458, "alpha": 91.57, "beta": 67.35, "gamma": 72.24}, "sites": [["Mo", "2i", 0.1674, 0.1527, 0.1173], ["O", "2i", 0.0514, 0.7818, 0.8958], ["Se", "2i", 0.4968, 0.2637, 0.712], ["Cl", "2i", 0.1021, 0.2742, 0.3657], ["Cl", "2i", 0.1686, 0.8722, 0.204], ["Cl", "2i", 0.2089, 0.3459, 0.693], ["Cl", "2i", 0.2882, 0.3922, 0.0286], ["Cl", "2i", 0.3184, 0.8893, 0.5223], ["Cl", "2i", 0.4031, 0.9743, 0.866], ["Cl", "2i", 0.4332, 0.4924, 0.3266]], "relaxed_in": "r²SCAN+U+rVV10 (U = 2.7 eV on Mo)", "starting_structure": "a calculated one from the Materials Project"}, "ground_state": {"method": "r²SCAN+U+rVV10", "program": "dft", "energy_above_hull_meV_per_atom": 3, "magnetic_order": "antiferromagnetic", "kind_of_order_is_decided_in_this_method": false}, "notes_on_the_results": {"notes": ["They are fitted to E = −Σ J e·e over pairs of unit vectors, so a positive J favours parallel spins. There are 7 couplings, out to 8.0 Å, which take in those of longer bonds. Of the couplings, 3 are too small to tell from none, and taken as none. The fit misses the energies by 0.01 meV per spin, where those energies span 0.34 meV per spin. One of the orders lies 0.12 meV per spin below the calculated order.", "All of one atom's couplings add up to: Mo +0.10 meV. In such a sum each counts as positive where it favours this order. In the model, parallel spins lie 0.20 meV per spin above this order, with the structure held.", "Cooled in UppASD, the model ends in a spiral or canted state, 0.12 meV per spin below this order. That gain is 70.9% of the cooled state's energy. In that state the Mo–Mo pairs at 4.48 Å that are opposed in this order have a mean cosine of +1.00, and the Mo–Mo pairs at 7.94 Å that are parallel in this order have a mean cosine of −1.00.", "In a classical Monte Carlo (UppASD) the cooled state orders at 0.32 K, against 1.3 K in mean field. Since that state isn't the collinear order that was calculated, neither of its temperatures is given as a value. In one direction its order has next to no stiffness, since its layers or chains are hardly coupled or since couplings cancel, and a lone layer or chain of such spins never quite orders. So the Monte Carlo's figure is only an estimate: the temperature at which the order spreads across the finite sample that was simulated, or across one of its layers. Whether and where the real crystal orders would depend on its anisotropy and on quantum fluctuations, which are left out.", "The remaining notes are on the crystal's structure and ground state.", "The magnetic order is undecided, since the lowest states are too close to rank with confidence.", "The gap depends on the order: in r²SCAN+U+rVV10 and on the same k-points, another state, with a net moment of 1.0 μB per formula unit, has a gap that is 0.11 eV narrower.", "The gap in r²SCAN+U+rVV10 may be too narrow, but a U on Mo or W can also open a gap in a crystal that is really a metal."]}, "run_times": {"this_property": ["r²SCAN+U+rVV10 single point, 16 runs (spin-polarised): from 9 s to 47 s (both of those: 40 atoms, 12 k-points) on 16 vCPUs, summing to 6.7 min.", "UppASD, classical Heisenberg Monte Carlo temperature scan with the model's ground state (2 spins and 5 couplings per cell, supercells of some thousands of spins): 64 s on 16 vCPUs (Intel Xeon).", "Together these used 2.1 vCPU-hours."]}}